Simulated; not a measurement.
{"formula": "Hf6FeGa2", "space_group": "P-62m", "property": "surface energy and work function", "of": {"face": "(0 0 0 1)", "terminations": ["Hf3Ga2, with Hf3Fe at 1.67 Å beneath it as cut", "Hf3Fe, with Hf3Ga2 at 1.67 Å beneath it as cut"]}, "method": {"name": "r²SCAN on a slab", "program": "dft", "known_error": "In our r²SCAN tests on four faces of Fe and Ni, work functions were 0.25 to 1.0 eV too low, and Fe's mean surface energy matched measurement; other magnets' are untested."}, "notes": ["The slab was started in the crystal's magnetic order, and no other was tried at the face.", "The surface stress is rough: in our test on one face of a metal, it went from 0.8 to 1.9 N/m with the mesh and the thickness.", "The moments are sizes, for each element's outermost atoms, however deep those lie. Each is within a sphere whose radius is about 0.4 of its atom's shortest bond, so a change in that bond at the face changes the value by that alone.", "The cut breaks 29.0 Hf–Hf (3.16 to 3.34 Å), 11.6 Hf–Ga (2.89 to 2.90 Å), 5.8 Hf–Fe (2.55 to 2.57 Å) and 3.9 Ga–Ga (3.34 Å) bonds per nm², for the two new faces together.", "The slab's two sides differ, so its energy and stress are their means, and any pair of numbers is in the order of the terminations.", "The slab is bare and stoichiometric. A learned potential (PET-OMat) chose its cut and starting positions, from which r²SCAN relaxed it, with its middle held. A reconstruction may have been missed, and no other thickness was tried.", "The values leave out spin–orbit coupling.", "The remaining notes are on the crystal's structure and ground state.", "r²SCAN puts the magnetic metals Cr, Fe and Co too low in energy beside many of their compounds, so one that has been made can seem unstable, most of all where that element is among its competing phases.", "r²SCAN can give a metal moments that are too large, or that the real one lacks, and can choose the wrong order."], "caution": "The crystal's structure or ground state is in some doubt; see the notes after the results.", "structure": {"cell": {"a": 7.726, "c": 3.338}, "sites": [["Hf", "3f", 0.3972, 0, 0], ["Hf", "3g", 0.749, 0, 0.5], ["Fe", "1a", 0, 0, 0], ["Ga", "2d", "1/3", "2/3", 0.5]], "relaxed_in": "r²SCAN", "starting_structure": "a calculated one from the Materials Project", "slab": {"atoms": 72, "thickness_A": 13.4, "surface_cell": {"a": 7.71, "b": 13.4, "gamma": 90.0}}}, "values": {"mean_surface_energy_J_per_m2": 1.94, "work_function_eV": [3.45, 3.38], "mean_tensile_surface_stress_averaged_over_directions_N_per_m": 1.9, "outer_atoms_move_out_from_slab_middle_A": [{"Hf": -0.11, "Ga": -0.22}, {"Hf": -0.17, "Fe": 0.05}], "moment_within_spheres_of_topmost_atoms_μB": [{"Fe": 0.35}, {"Fe": 2.4}], "their_moment_within_spheres_in_the_crystal_μB": [{"Fe": 1.31}, {"Fe": 1.31}]}, "ground_state": {"method": "r²SCAN", "program": "dft", "energy_above_hull_meV_per_atom": 33, "magnetic_order": "antiferromagnetic"}, "notes_on_the_results": {"notes": ["Another cut of this face gives 2.1 J/m².", "The remaining notes are on the crystal's structure and ground state.", "In its magnetic order, a distortion shifts atoms by up to 0.02 Å, which is averaged out in the structure that is given."]}, "run_times": {"this_property": ["The learned potential PET-OMat, first guess at the structure, which DFT may not use (18 atoms): 9 s on 4 vCPUs (AMD EPYC).", "The learned potential PET-OMat, screening and relaxations of candidate slabs, 3 runs (at most 96 atoms): from 28 s (1 face) to 90 s (7 faces) on 16 vCPUs (AMD EPYC), summing to 3.0 min.", "r²SCAN relaxation in a fixed cell, 4 runs (spin-polarised, cell with vacuum): from 97 s (18 atoms, 55 k-points, 4 steps) to 14 min (72 atoms, 15 k-points, 6 steps) on 16 vCPUs (AMD EPYC), summing to 27 min.", "r²SCAN single point, 5 runs (spin-polarised): from 2.1 min (18 atoms, 680 k-points) to 9.5 min (36 atoms, 85 k-points, cell with vacuum) on 16 vCPUs (AMD EPYC), summing to 19 min.", "r²SCAN single point, 2 runs (72 atoms, 40 k-points, spin-polarised, cell with vacuum): 6.4 to 13 min each on 32 vCPUs (AMD EPYC).", "Together these used 23 vCPU-hours.", "These runs were for 4 cuts of its faces together."]}}